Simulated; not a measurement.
{"formula": "RbCl", "space_group": "Fm-3m", "property": "an insulator's quasiparticle gap, as photoemission measures it", "method": {"name": "G₀W₀, starting from the crystal as relaxed in r²SCAN+rVV10", "program": "dft", "settings": {"start": "r²SCAN"}, "as_run": ["G₀W₀ from r²SCAN, by the DFT code, on the structure that r²SCAN+rVV10 relaxed in the DFT code, with the screening's full dependence on frequency and without spin–orbit coupling or phonons."], "by_quantity": ["band gap, least direct gap: G₀W₀ from r²SCAN"], "in_general": "One step of many-body perturbation theory corrects a starting functional's band edges for screened exchange and correlation. Excitons, phonons and spin–orbit coupling, which usually lower absorption edges, are left out. Started from r²SCAN it averaged 0.1 eV above 24 simple solids' measured gaps, and started from HSE06 0.3, scattering by 0.2. From r²SCAN, shallow filled d levels left gaps too narrow, by 1.4 eV in CuCl and 0.5 in ZnO, probably partly because our basis is incomplete. The DFT code calculates the quasiparticle levels. Our own scripts extrapolate them in plane waves and k-points, interpolate the corrections onto the crystal's denser bands, and for heavy atoms may estimate spin–orbit coupling from its effect in r²SCAN."}, "notes": ["G₀W₀ from r²SCAN, by the DFT code, on the structure that r²SCAN+rVV10 relaxed in the DFT code, with the screening's full dependence on frequency and without spin–orbit coupling or phonons."], "values": {"band_gap_by_G₀W₀_from_r²SCAN_in_eV": 8.32, "least_direct_gap_by_G₀W₀_from_r²SCAN_in_eV": 8.32, "excess_of_the_least_direct_gap_over_the_band_gap_by_G₀W₀_from_r²SCAN_in_eV": 0}, "structure": {"cell": {"a": 6.547}, "sites": [["Rb", "4a", 0, 0, 0], ["Cl", "4b", 0.5, 0.5, 0.5]], "relaxed_in": "r²SCAN+rVV10", "starting_structure": "a measured one from the Crystallography Open Database"}, "notes_on_the_results": {"notes": ["Band gap by G₀W₀: 8.32 eV, direct, at Γ. Other k-points, in another valley or along a flat band, lie so near an edge in energy that whether the gap is direct is too close to tell. Taken at face value, the valence band is 0.05 eV lower at a point near k = (0.22, 0.22, 0) than at Γ. Here k is in the reciprocal axes of the conventional cell.", "In r²SCAN without rVV10, G₀W₀'s two edge states lie 5.65 eV apart. With bare exact exchange in place of r²SCAN's exchange and correlation they would lie 13.2 eV apart, so screening takes back 4.8 eV. The quasiparticles' weights Z are 0.82 at the top and 0.88 at the bottom.", "Convergence: 64 k-points, with the screening and the empty bands cut off at 100 eV, give an unconverged 7.96 eV. Extrapolating the mesh, from 27 and 64 points, changes that by −0.01 eV. Extrapolating the basis, by runs with harder PAW files and cutoffs of up to 400 eV on a coarser mesh, and by a remainder that is fitted to higher cutoffs in small cells, changes it by +0.38 eV. The numerical error is about ±0.06 eV, mostly from the basis.", "Spin–orbit coupling narrows r²SCAN's gap by 0.04 eV."], "on_the_method": {"caveats": ["The numerical error is about ±0.06 eV, mostly from the basis."], "uncertainty_of_the_calculation": {"band gap": "0.06 eV"}}}, "run_times": {"this_calculation": ["G₀W₀@r²SCAN quasiparticle energies with their ground state, 6 runs (2 atoms): from 4 s (3×3×3 k-mesh, 167 bands, 100 eV screening cutoff) to 4.6 min (2×2×2 k-mesh, 1,283 bands, 400 eV screening cutoff) on 4 vCPUs (Intel Xeon), summing to 5.6 min.", "r²SCAN+rVV10 single point with band energies (2 atoms, 5×5×5 k-mesh, bands at 7 k-points): 2 s on 4 vCPUs (AMD EPYC).", "r²SCAN single point, 2 runs (2 atoms): 1 s (5×5×5 k-mesh) and 2 s (8×8×8 k-mesh) on 4 vCPUs (Intel Xeon).", "r²SCAN single point with band energies, 2 runs (2 atoms, 5×5×5 k-mesh): 1 s (bands at 47 k-points) and 1 s (bands at 2 k-points) on 4 vCPUs (Intel Xeon).", "r²SCAN+SOC single point with band energies (2 atoms, 5×5×5 k-mesh, with a search for the band edges over many further k-points): 13 s on 4 vCPUs (Intel Xeon).", "Together these used 24 vCPU-minutes."]}}